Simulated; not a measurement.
{"formula": "GdRh2", "space_group": "Fd-3m", "property": "relaxed structure and ground state", "method": {"name": "RPBE", "program": "dft", "in_general": "The crystal is relaxed with density functional theory in a plane-wave PAW code, using RPBE, a GGA functional, with spin. DFT starts from a learned potential's guess (PET-MAD or PET-OMat) where that lies near the starting structure, and from the starting structure too where the guess goes far. A few collinear magnetic orders are tried wherever a moment survives, and the relaxation keeps the starting symmetry unless such an order lowers it. All this is at 0 K, for perfectly ordered crystals, without zero-point energy, spin–orbit coupling, a Hubbard U or long-range dispersion forces."}, "structure": {"origin_choice": 2, "cell": {"a": 7.634}, "sites": [["Gd", "8a", 0.125, 0.125, 0.125], ["Rh", "16d", 0.5, 0.5, 0.5]], "relaxed_in": "RPBE", "starting_structure": "a calculated one from the Materials Project", "before_relaxation": {"space_group": "Fd-3m", "origin_choice": 2, "cell": {"a": 7.531}, "sites": [["Gd", "8a", 0.125, 0.125, 0.125], ["Rh", "16d", 0.5, 0.5, 0.5]]}}, "values": {"volume_Å3_per_atom": 18.54, "density_g_per_cm3": 10.84, "formation_energy_eV_per_atom": -0.702, "band_gap_eV": 0.0, "magnetic_order": "ferromagnetic", "net_spin_moment_μB_per_formula_unit": 7.01, "largest_atomic_spin_moment_μB": 7.0}, "notes_on_the_results": {"notes": ["Relaxed GdRh₂: space group Fd-3m, 6 atoms in the primitive cell, 18.54 Å³ per atom, 10.84 g/cm³", "Neighbours: Gd has 12 Rh at 3.16 Å and 4 Gd at 3.31 Å. Rh has 6 Rh at 2.70 Å and 6 Gd at 3.16 Å [icosahedron].", "Formation energy: −0.702 eV per atom, from ferromagnetic hcp Gd (space group P6_3/mmc) and fcc Rh (space group Fm-3m).", "Magnetism: ferromagnetic, with a net moment of 7.01 μB per formula unit (μ₀M = 1.469 T). The moments within atomic spheres, whose radii are about 0.4 of each atom's shortest bond and so grow with it, are Gd 7.00, Rh −0.06 μB.", "This is the lowest state found from five collinear starts. On the structure relaxed from parallel spins, rougher runs with fewer k-points give the states these energies in meV per Gd, by the share of Gd–Gd pairs that are opposed: parallel, 0; 3/4 at 3.31 Å, +4.8; 1/4 at 3.31 Å, +6.0; half at 3.31 Å, +7.1; all at 3.31 Å, +9.2. With the full k-points, and relaxed only where that promised a gain, the best other state lies 5.4 meV per Gd higher.", "Band gap (RPBE): none, so it is a metal. The density of states at the Fermi level, averaged over about 0.1 eV, is 0.54 per eV per atom. Its spin polarisation is 1%, in favour of the majority spin."]}, "run_times": {"this_calculation": ["RPBE single point, 10 runs (spin-polarised): from 5 s (6 atoms, 5×5×5 k-mesh) to 54 s (12 atoms, 216 k-points, light settings) on 4 vCPUs, summing to 2.5 min.", "RPBE single point (12 atoms, 512 k-points, spin-polarised): 14 s on 16 vCPUs (AMD EPYC).", "RPBE relaxation (6 atoms, 7×7×7 k-mesh, spin-polarised, 5 steps): 25 s on 4 vCPUs (Intel Xeon).", "RPBE single point with band energies (6 atoms, 1,024 k-points, bands at 72 k-points, spin-polarised): 30 s on 4 vCPUs (Intel Xeon).", "Together these used 17 vCPU-minutes."]}}